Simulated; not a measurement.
{"formula": "MgSnP2", "space_group": "I-42d", "property": "point defect", "of": {"defect": "P on Sn's site"}, "method": {"name": "HSE06 supercell at one k-point, with the atoms held where r²SCAN left them after a search in PBEsol, and corrected for its size", "program": "VASP 6.6.1, with our DFT code for the band gap and the permittivities, and pydefect 0.10.1 for the correction", "known_error": "This sort of defect wasn't checked systematically, but donors' levels deeper than 0.1 eV were 0.3 eV from measured ones on average, and anion vacancies' 0.5 eV."}, "notes": ["Charges from +1 to −3 were calculated, in a supercell of 48 atoms whose images lie 11.0 Å apart. There, at one mean-value k-point, away from Γ, VASP relaxed 14 defect structures with PBEsol, and then, with r²SCAN, the best at each charge that the defect held. A relaxation stops, often at its first step in the second functional, once it is predicted to gain under 4 meV more in the first or 8 meV in the second, and that gain is counted. One that runs out of steps may have up to 50 meV left. The size correction (after Kumagai and Oba) uses a static permittivity of 10.4 to 11.1 by axis.", "Only the nearest neighbours are listed, so longer bonds may be left out.", "The remaining notes are on the crystal's structure and ground state.", "The gap in r²SCAN is typically 20 to 30% too narrow, by our tests."], "caution": "Some of these results are doubtful; see the notes after them.", "structure": {"cell": {"a": 5.901, "c": 11.496}, "sites": [["Mg", "4a", 0, 0, 0], ["Sn", "4b", 0, 0, 0.5], ["P", "8d", 0.2537, 0.25, 0.125]], "relaxed_in": "r²SCAN", "starting_structure": "a calculated one from the Materials Project"}, "values": {"host_band_gap_eV": 2.09, "stable_charges": [1, 0, -1], "further_charges_may_be_stable": true, "transition_levels": [{"charges": "+1/0", "above_valence_band_eV": 1.78, "below_conduction_band_eV": 0.32}, {"charges": "0/-1", "above_valence_band_eV": 2.05, "below_conduction_band_eV": 0.05}]}, "ground_state": {"method": "r²SCAN", "program": "our DFT code", "energy_above_hull_meV_per_atom": 0, "magnetic_order": "none"}, "notes_on_the_results": {"notes": ["VASP then ran HSE06 on five of the defect's structures and on the perfect cell, with the atoms held. Those are the states that were stable in r²SCAN or might become so, and the hybrid hasn't tested any other charge. The valence-band top is the perfect cell's highest level, moved by r²SCAN's step from its k-point to the true top, and the gap of 2.1 eV is HSE06's by our DFT code. These values leave out spin–orbit coupling, which hardly changes the ground state's gap.", "As the Fermi level rises through the gap, the defect's charge goes from +1 to 0, then −1. (+1/0) lies 1.78 eV above the valence-band top and 0.32 eV below the conduction-band bottom. (0/−1) lies 2.05 eV above the valence-band top and 0.05 eV below the conduction-band bottom.", "Counting from the valence-band top, the study from r²SCAN's energies, in the same gap, has (+1/0) at 1.48 eV. That study's energy at a charge of 0 isn't plain r²SCAN's, whose self-interaction tends to spread a carrier. The trapped electron's energy is taken from its orbital, as calculated in the same structure without that carrier. Not all of that study's levels are settled.", "At a charge of +1, it has 4 P at 2.23 Å, where Sn had 4 P at 2.52 Å. At a charge of 0, with one unpaired electron and 75% of the atoms' spin on five P, it has 4 P at 2.27 to 2.38 Å, where Sn had 4 P at 2.52 Å. At a charge of −1, it has 4 P at 2.29 to 2.47 Å, where Sn had 4 P at 2.52 Å.", "With self-interaction taken out, the study in r²SCAN traps an electron 0.62 eV from the conduction-band bottom, at a charge of 0. Methods can differ by half an eV or more on such a carrier, even on one structure.", "No starting structure put a second electron into the first one's distortion, so a state with two may lie lower than any here, which would deepen its level or add one.", "The level (0/−1) lies so near the conduction-band bottom that the charge −1 may not be stable."]}, "run_times": {"this_property": ["Our DFT code, r²SCAN single point (8 atoms, 75 k-points): 9 s on 4 vCPUs (Intel Xeon Platinum 8488C).", "Our DFT code, HSE06 single point with band energies (8 atoms, 75 k-points, bands at 3 k-points): 26 s on 16 vCPUs (AMD EPYC).", "Our DFT code, r²SCAN single point with band energies (8 atoms, 5×5×5 k-mesh, bands at 4 k-points): 4 s on 4 vCPUs (AMD EPYC 9R45).", "Our DFT code, r²SCAN DFPT Γ-point phonons, permittivity and Born charges with their ground state (8 atoms, 75 k-points, 7×7×7 k-mesh for the density and further k-points of its own for the field's response): 73 s on 4 vCPUs (Intel Xeon 6975P-C).", "pydefect, finite-size charge corrections, 24 runs: 2 to 3 s each on 4 vCPUs, summing to 50 s.", "Its runs, timed or not, include those on the perfect crystal, and the semilocal search for the defect's structures."]}}